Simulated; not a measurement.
{"reaction": "WF4 + NH3 → WF3(NH2) + HF", "what": "Exchange of F in tungsten tetrafluoride with NH3, in the gas", "ligands": {"NH2": "amido"}, "about": "Each species is calculated as one uncharged molecule in vacuum, in its lowest form found, whatever its form in a real solid, liquid or vapour. Molecules are chosen to fill series, and some have never been made.", "series": ["Exchange of F in MF4 with NH3, in the gas", "Exchange of X in WX4 with NH3, in the gas", "Exchange of F in WF4 with a co-reactant, in the gas"], "method": {"program": "The DFT code, in Gaussian basis sets, with all electrons and scalar relativity (X2C).", "structures": "Shapes, conformers and spins were searched with the learned potential OrbMol-v2. The lowest few of each spin were then relaxed in PBE0-D3(BJ), which also gave the harmonic vibrations. That used x2c-TZVPPall on C and H, and the energies' basis on other atoms.", "energies": "Single points on those structures, each with a search for lower electronic states, in x2c-TZVPPall (quadruple zeta from K on) with added diffuse functions, and with no counterpoise correction. Open shells are unrestricted, and so is a singlet where that lowers it. Each species has the spin that is lowest in ωB97M-V, which is the main method. ωB97M(2) is a double hybrid. Its second-order term can fail badly for a partly filled d shell, above all in the first row.", "CCSD(T)": "On restricted Hartree–Fock orbitals, in x2c-TZVPPall, plus MP2's change on going to x2c-QZVPPall with added diffuse functions. Hf to Hg instead have cc-pwCVTZ-PP and cc-pwCVQZ-PP, with core potentials. The valence is correlated, with any shells just under it, and the rest is frozen. It isn't extrapolated to a complete basis.", "thermal_terms": "An ideal gas at 1 bar, of rigid rotors with PBE0-D3(BJ)'s unscaled harmonic vibrations. The entropy of modes under about 100 cm⁻¹ is damped by Grimme's formula. Only one conformer counts, so entropies and free energies of floppy molecules are rough. All the methods share these terms, and the spin–orbit shift.", "charges_and_bond_orders": "Intrinsic charges and spin populations come from the DFT code's own form of intrinsic atomic orbitals, and bond orders are Wiberg–Mayer indices in similar orbitals.", "spin_orbit_coupling": "Its shift is that of self-consistent two-component PBE0, in a triple-zeta basis with spin–orbit core potentials on heavy atoms. A light degenerate radical has its first-order lowering instead, and a free F, Cl or Br atom has its hydride's shift plus that lowering (an atom's from the DFT code's built-in PBE atom)."}, "check_against_measurements": "This reaction counts as unchecked, as the check had too few cases like it. On 30 measured exchange enthalpies (nearly all the mean, per ligand, of replacing all of a centre's halides, methyls or hydrides with HF or water), ωB97M-V is off by a mean of 5 kJ/mol (11%), and passes the marks that were set beforehand.", "check_of_the_search": "Of 139 random reactions that were searched again, with 2.5 times the effort and other random starts, 0 of 263 species and 2 of 32 saddles came out over 4 kJ/mol lower. The largest fall in a barrier was 41 kJ/mol (13%). The reaction enthalpies moved by a mean of 0.1 kJ/mol (0.04%). That leaves out 1 whose repeat hadn't ended.", "doubts": ["Some of these results are doubtful; see the notes after them."], "products_less_reactants": {"enthalpy_at_298_K_kJ_per_mol": {"ωB97M-V": 44.1, "PBE0-D3(BJ)": 39.1, "r²SCAN-D4": 45.3, "ωB97M(2)": 39.2, "CCSD(T)": 34.5}, "agreement": "The 5 values agree on its sign. They span 11 kJ/mol, or 25% of ωB97M-V's.", "its_parts_kJ_per_mol": {"ωB97M-V electronic energy": 46.3, "spin–orbit shift": 1.0, "PBE0-D3(BJ) zero-point energy": -4.0, "heating to 298 K": 0.8}, "PBE0-D3(BJ)_entropy_at_298_K_J_per_mol_K": 1, "ωB97M-V_Gibbs_energy_at_1_bar_kJ_per_mol": {"298 K": 44, "500 K": 44, "700 K": 44}, "D3(BJ)_dispersion's_part_of_PBE0's_value_kJ_per_mol": -2.9}, "barrier": {"path": "One step, in the reactant's spin, in which one molecule of the co-reactant binds to the centre, and passes a hydrogen to the leaving ligand's donor atom. No other mechanism was searched, and one may be faster. Any complex of the two reactants isn't calculated here. Where a Lewis acid meets a base such as NH3 or H2O, the barrier from their complex can be higher by 100 kJ/mol or more.", "search": "It's the lowest found in 16 tries with the learned potential OrbMol-v2, refined in PBE0-D3(BJ). It was followed downhill to both sides in PBE0-D3(BJ) too.", "check_against_measurements": "This kind of step is unchecked, as the check had no such case. A check on 9 measured activation energies (of β-hydride elimination from alkyls of B, Al and Ga, and of the decay of SiH4, Si2H6 and GeH4) missed its marks, as only 5 gave a saddle in PBE0. With ωB97M-V added for such saddles, 9 of the same cases give one, and ωB97M-V is off by a mean of 10 kJ/mol (6.3%), and most on Si2H6, whose saddle lies under its products. Its changes between like molecules are 83% off, and too few are clear for a verdict.", "from_the_separate_reactants_to_the_saddle_without_tunnelling": {"enthalpy_at_298_K_kJ_per_mol": {"ωB97M-V": 57.1, "PBE0-D3(BJ)": 44.6, "r²SCAN-D4": 44.6, "ωB97M(2)": 63.0, "CCSD(T)": 65.7}, "agreement": "The 5 values agree on its sign. They span 21 kJ/mol, or 37% of ωB97M-V's.", "its_parts_kJ_per_mol": {"ωB97M-V electronic energy": 58.4, "spin–orbit shift": 0.5, "PBE0-D3(BJ) zero-point energy": 2.5, "heating to 298 K": -4.3}, "PBE0-D3(BJ)_entropy_at_298_K_J_per_mol_K": -140, "ωB97M-V_Gibbs_energy_at_1_bar_kJ_per_mol": {"298 K": 99, "500 K": 128, "700 K": 156}, "D3(BJ)_dispersion's_part_of_PBE0's_value_kJ_per_mol": -7.4}, "saddle_in_PBE0-D3(BJ)": {"imaginary_wavenumber_cm⁻¹": 158, "breaking": [{"bond": "N–H", "length_Å": 1.65, "order": 0.21}, {"bond": "W–F", "length_Å": 2.672, "order": 0.11}], "forming": [{"bond": "F–H", "length_Å": 0.969, "order": 0.57}, {"bond": "W–N", "length_Å": 2.008, "order": 0.9}], "moving_hydrogen's_intrinsic_charge_e": 0.43, "centre's_intrinsic_charge_e": 1.68, "atoms_Å": "W 0.000 0.000 0.000; F 0.104 -1.671 -0.776; F -0.380 1.771 0.347; F 1.599 -0.060 0.888; F -1.567 0.465 -2.114; N -1.966 -0.351 0.212; H -2.082 0.145 -1.357; H -2.235 -1.314 0.368; H -2.459 0.233 0.876"}}, "rates": {"method": "Transition-state theory for this one path, with no tunnelling or recrossing, for a free precursor molecule in 100 Pa of the co-reactant. It's capped where the step or its reverse would outrun the collisions of hard spheres 5 Å across. Where the two bind by over about 90 kJ/mol, most of the precursor can be held as their complex, and reacts more slowly than this. It's the forward rate alone, in the high-pressure limit, so a small molecule at a reactor's pressure can be far slower, and a surface far faster. The rates aren't checked against measurements, and an error of 10 kJ/mol changes one 8-fold at 300 °C. The methods share their entropies, whose error can be tenfold too, and isn't in the spread.", "200 °C": {"log10_of_the_rate_per_s": {"ωB97M-V": -3.7, "PBE0-D3(BJ)": -2.3, "r²SCAN-D4": -2.3, "ωB97M(2)": -4.3, "CCSD(T)": -4.6}, "spread_across_methods_in_powers_of_ten": 2.3, "in_ωB97M-V": {"set_by": "the saddle", "ΔH_kJ_per_mol": 58, "log10_of_the_prefactor_of_exp(−ΔH/RT)_per_s": 2.7}}, "300 °C": {"log10_of_the_rate_per_s": {"ωB97M-V": -2.5, "PBE0-D3(BJ)": -1.4, "r²SCAN-D4": -1.4, "ωB97M(2)": -3.0, "CCSD(T)": -3.3}, "spread_across_methods_in_powers_of_ten": 1.9, "in_ωB97M-V": {"set_by": "the saddle", "ΔH_kJ_per_mol": 58, "log10_of_the_prefactor_of_exp(−ΔH/RT)_per_s": 2.8}}, "400 °C": {"log10_of_the_rate_per_s": {"ωB97M-V": -1.7, "PBE0-D3(BJ)": -0.7, "r²SCAN-D4": -0.7, "ωB97M(2)": -2.1, "CCSD(T)": -2.3}, "spread_across_methods_in_powers_of_ten": 1.6, "in_ωB97M-V": {"set_by": "the saddle", "ΔH_kJ_per_mol": 59, "log10_of_the_prefactor_of_exp(−ΔH/RT)_per_s": 2.9}}}, "species": [{"species": "WF4", "name": "tungsten tetrafluoride", "formula": "F4W", "spin": "singlet", "spins_tried": ["singlet", "triplet"], "electronic_energies_of_other_low_spins_over_this_one_kJ_per_mol": {"triplet": {"ωB97M-V": 52.8, "PBE0-D3(BJ)": 37.0, "r²SCAN-D4": 46.2, "ωB97M(2)": 64.7}}, "starts_relaxed": {"by the learned potential": 34, "by DFT, until clearly higher": 10}, "in_PBE0-D3(BJ)": {"bonds_to_the_centre": [{"ligand": "F", "count": 4, "distances_Å": {"W–F": 1.821}, "bond_order": 0.88, "relaxed_force_constant_N_per_m": 532, "ligand's_intrinsic_charge_e": -0.42}], "angles_degrees": {"F–W–F": [92, 159]}, "centre's_charge_e": {"intrinsic": 1.69, "Bader": 2.49}, "dipole_moment_D": 0.0, "highest_filled_level_eV": -7.31, "orbital_gap_eV": 3.95, "zero_point_energy_kJ_per_mol": 23.1, "entropy_at_298_K_J_per_mol_K": 331, "strongest_harmonic_infrared_bands_[cm⁻¹,km/mol]": [[167, 3], [192, 33], [700, 15], [724, 439]], "atoms_Å": "W 0.000 0.000 0.000; F 0.075 -1.737 -0.541; F 0.448 1.759 0.153; F 0.791 -0.401 1.591; F -1.314 0.378 -1.203"}}, {"species": "NH3", "name": "ammonia", "formula": "H3N", "smiles": "N", "spin": "singlet"}, {"species": "WF3(NH2)", "name": "amidotrifluorotungsten", "formula": "H2F3NW", "spin": "singlet", "spins_tried": ["singlet", "triplet"], "electronic_energies_of_other_low_spins_over_this_one_kJ_per_mol": {"triplet": {"ωB97M-V": 25.7, "PBE0-D3(BJ)": 9.1, "r²SCAN-D4": 20.6, "ωB97M(2)": 38.3}}, "starts_relaxed": {"by the learned potential": 50, "by DFT, until clearly higher": 10}, "in_PBE0-D3(BJ)": {"bonds_to_the_centre": [{"ligand": "F", "count": 2, "distances_Å": {"W–F": 1.831}, "bond_order": 0.87, "relaxed_force_constant_N_per_m": 458, "ligand's_intrinsic_charge_e": -0.44}, {"ligand": "F", "count": 1, "distances_Å": {"W–F": 1.856}, "bond_order": 0.76, "relaxed_force_constant_N_per_m": 469, "ligand's_intrinsic_charge_e": -0.47}, {"ligand": "NH2", "count": 1, "distances_Å": {"W–N": 1.92}, "bond_order": 1.2, "relaxed_force_constant_N_per_m": 455, "ligand's_intrinsic_charge_e": -0.18}], "angles_degrees": {"F–W–F": [93, 174], "F–W–N": [87, 179]}, "centre's_charge_e": {"intrinsic": 1.53, "Bader": 2.35}, "dipole_moment_D": 3.31, "highest_filled_level_eV": -6.75, "orbital_gap_eV": 3.95, "zero_point_energy_kJ_per_mol": 84.9, "entropy_at_298_K_J_per_mol_K": 350, "strongest_harmonic_infrared_bands_[cm⁻¹,km/mol]": [[677, 208], [703, 359], [1547, 77], [3568, 93], [3667, 50]], "atoms_Å": "W 0.000 0.000 0.000; F 0.677 -1.455 0.882; F 1.318 -0.049 -1.306; F -0.814 1.466 -0.735; N -1.378 0.037 1.337; H -2.132 0.709 1.366; H -1.453 -0.619 2.102"}}, {"species": "HF", "name": "hydrogen fluoride", "formula": "HF", "smiles": "F", "spin": "singlet"}], "notes_on_the_results": {"doubts": ["In ωB97M-V, the saddle is a mixture of spins (⟨S²⟩ is 0.47, against 0.00 for a pure singlet), and its energy isn't corrected for that.", "The DFT code warned of WF3(NH2) in r²SCAN-D4 (unstable start), so that method's value is less sure."]}, "run_times": ["search over shapes, conformers and spins, with the learned potential OrbMol-v2, 4 runs (2 to 7 atoms): 10 to 62 s each on 4 vCPUs (AMD EPYC).", "PBE0-D3(BJ) relaxations and vibrations, in the DFT code, 4 runs (2 to 7 atoms): 4 to 2,751 s each on 4 vCPUs (AMD EPYC).", "single points in four functionals, with PBE0's charges and bond orders, in the DFT code, 7 runs (2 to 9 atoms): 9 to 369 s each on 4 vCPUs (AMD EPYC).", "PBE0 single points without and with spin–orbit coupling, in the DFT code, 5 runs (2 to 9 atoms): 3 to 155 s each on 4 vCPUs (AMD EPYC).", "CCSD(T) in a triple-zeta basis, and MP2 in a quadruple-zeta one, in the DFT code (5 atoms): 43 s on 8 vCPUs (AMD EPYC).", "CCSD(T) in a triple-zeta basis, and MP2 in a quadruple-zeta one, in the DFT code, 2 runs (2 to 4 atoms): 3 s each on 4 vCPUs (AMD EPYC).", "CCSD(T) in a triple-zeta basis, and MP2 in a quadruple-zeta one, in the DFT code, 2 runs (7 to 9 atoms): 35 to 74 s each on 16 vCPUs (AMD EPYC).", "search for the saddle point, with the learned potential OrbMol-v2 (9 atoms): 96 s on 4 vCPUs (AMD EPYC).", "PBE0-D3(BJ) saddle search and vibrations, in the DFT code (9 atoms): 1,079 s on 4 vCPUs (AMD EPYC)."]}